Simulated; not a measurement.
{"formula": "K3Pu(PO4)2", "space_group": "P2_1/m", "property": "relaxed structure and formation energy", "method": {"name": "r²SCAN", "program": "dft", "known_error": "On compounds of Pa to Cm in our tests, with or without rVV10, it missed over 50 measured formation enthalpies by 0.07 to 0.08 eV per atom and 147 volumes by 2.2% on average."}, "notes": ["A learned potential took the relaxation's first steps, and DFT finished it. No distortion of lower symmetry was looked for, except any that an order of spins or orbitals brings, so the crystal may be unstable against one.", "The values with spin–orbit coupling rest on a further run, with no atom moved and the spins started along c. All the others leave it out. With Pa to Cm we haven't tested the coupling's effect on the formation energy against measurement, and it can differ much between functionals and between programs.", "The hull is built from a list of measured and predicted phases of these elements, in the same method. Most of those were relaxed by a learned potential and then loosely by DFT, which in a few left the potential's cell as it was.", "In our tests the cohesive energies of Th to Cm missed by up to 1 eV per atom.", "The density takes Pu's mass number as 244.", "A label such as K1 counts that element's sites, in the structure's order.", "Our list of phases has no other structure of this formula, so none was compared.", "A partly filled 5f shell has several states in r²SCAN, and a calculation can end in one that is up to 0.1 eV per atom above the lowest, with another gap and another ranking of the magnetic orders.", "The moments on plutonium are the spins alone, without the orbital moment, which opposes the spin and is usually as large or larger. The real moments on plutonium, and their order, may be quite different, or they may vanish. With five 5f electrons plutonium's real moment is about 1 μB at most, and with six it is zero, so a larger spin here doesn't mean a larger real moment.", "Plutonium has no stable isotope, so this crystal is radioactive.", "With spin–orbit coupling a gap in r²SCAN is usually too narrow, so it needn't be nearer the real one than the gap without.", "r²SCAN can choose the wrong magnetic order, or give one to a crystal that really has none."], "caution": "Some of these results are doubtful; see the notes after them.", "structure": {"cell": {"a": 7.442, "b": 5.632, "c": 9.588, "beta": 90.76}, "sites": [["K", "2e", 0.0098, 0.25, 0.1907], ["K", "2e", 0.3005, 0.25, 0.9158], ["K", "2e", 0.8618, 0.25, 0.5927], ["Pu", "2e", 0.5105, 0.25, 0.2901], ["P", "2e", 0.3048, 0.25, 0.5722], ["P", "2e", 0.7384, 0.25, 0.9132], ["O", "2e", 0.2167, 0.25, 0.4252], ["O", "2e", 0.5098, 0.25, 0.5533], ["O", "2e", 0.6807, 0.25, 0.068], ["O", "2e", 0.9421, 0.25, 0.8998], ["O", "4f", 0.2466, 0.0262, 0.6537], ["O", "4f", 0.3413, 0.526, 0.1585]], "relaxed_in": "r²SCAN", "before_relaxation": {"source": "a guess, made by putting other elements into another crystal's structure, and relaxing or resizing it with learned potentials", "space_group": "P2_1/m", "cell": {"a": 7.496, "b": 5.675, "c": 9.578, "beta": 90.98}, "sites": [["K", "2e", 0.0077, 0.25, 0.1915], ["K", "2e", 0.2927, 0.25, 0.9153], ["K", "2e", 0.8599, 0.25, 0.5909], ["Pu", "2e", 0.5079, 0.25, 0.2876], ["P", "2e", 0.3092, 0.25, 0.571], ["P", "2e", 0.7343, 0.25, 0.9131], ["O", "2e", 0.2183, 0.25, 0.4261], ["O", "2e", 0.512, 0.25, 0.5465], ["O", "2e", 0.6775, 0.25, 0.067], ["O", "2e", 0.9362, 0.25, 0.8991], ["O", "4f", 0.2558, 0.0291, 0.6552], ["O", "4f", 0.3445, 0.5276, 0.16]]}}, "values": {"formation_energy_eV_per_atom": -2.747, "energy_above_hull_meV_per_atom": 0, "cohesive_energy_eV_per_atom": 5.27, "band_gap_eV": 0.94, "gap_is_direct": true, "least_direct_gap_eV": 0.94, "density_g_per_cm3": 4.56, "volume_Å3_per_atom": 14.35, "magnetic_order": "ferromagnetic", "kind_of_order_is_decided_in_this_method": false, "net_moment_μB_per_formula_unit": 5.0, "formation_energy_with_spin_orbit_eV_per_atom": -2.737, "band_gap_with_spin_orbit_eV": 0.81, "dimensions_of_bonding": 3, "is_polar": false, "nearest_neighbours_Å": {"P–O": 1.52, "Pu–O": 2.36, "K–O": 2.64}, "neighbours": {"K1": "9 O at 2.70 to 2.97 Å", "K2": "10 O at 2.67 to 3.17 Å [3 more O at 3.79 to 3.83 Å]", "K3": "11 O at 2.64 to 3.18 Å", "Pu": "7 O at 2.36 to 2.56 Å [2 more O at 3.20 Å]", "P1 and P2": "4 O at 1.52 to 1.55 Å", "O1, O5 and O6": "1 P at 1.55 Å, 1 Pu at 2.36 to 2.56 Å and 4 K at 2.71 to 3.18 Å", "O2": "1 P at 1.54 Å, 1 Pu at 2.52 Å and 1 K at 2.64 Å", "O3": "1 P at 1.55 Å, 1 Pu at 2.49 Å and 4 K (1 at 2.70, 2 at 2.82 and 1 at 3.17 Å)", "O4": "1 P at 1.52 Å and 5 K at 2.67 to 3.00 Å"}, "shortest_distances_of_other_pairs_Å": {"K–P": 3.22, "K–K": 3.43, "K–Pu": 3.73}, "lowest_mixture_of_other_formulas": [{"formula": "K3PO4", "space_group": "Pnma", "share_of_atoms": 0.571, "formation_energy_eV_per_atom": -2.393, "structure_is_from": "the Materials Project"}, {"formula": "PuPO4", "space_group": "P2_1/c", "share_of_atoms": 0.429, "formation_energy_eV_per_atom": -3.099, "structure_is_from": "the Materials Project"}], "energy_above_that_mixture_meV_per_atom": -51}, "notes_on_the_results": {"notes": ["The lowest orders that were compared lie within 1 meV per magnetic atom of each other, so in this method the crystal would order only below about 10 K, if at all, unless other pairs of spins couple more strongly.", "Through its 7 O, Pu shares an edge with 1 P, and corners with 5 P. Through its 4 O, P1 shares an edge with 1 Pu, and corners with 2 Pu. Through its 4 O, P2 shares corners with 3 Pu. That count leaves out K.", "The formation energy is relative to bcc K, distorted δ-Pu (not its usual form, antiferromagnetic in r²SCAN, unlike the real metal), black P (measured enthalpies usually start from red P or else from white P, which lies higher) and O₂ molecules.", "The relaxed crystal is itself among the listed phases, one built by analogy with a form of K₃CeP₂O₈.", "The magnetic order is undecided, since the lowest states are too close to rank with confidence.", "The band gap is direct, at a point near k = (0.47, 0.43, −0.5). Both edges of the gap belong to the majority spin. r²SCAN puts the filled 5f levels of plutonium too high and the empty ones too low, so the real gap may be much wider than r²SCAN's, as it was by 1.5 to 2 eV in our tests of three dioxides. Here k is in the reciprocal axes of the conventional cell."]}, "run_times": {"relaxation_and_ground_state": ["The learned potential PET-OMat, first guess at the structure, which DFT may not use (28 atoms): 15 s on 4 vCPUs (AMD EPYC).", "r²SCAN single point, 16 runs (spin-polarised): from 11 s (28 atoms, 48 k-points, light settings) to 2.5 min (56 atoms, 48 k-points) on 16 vCPUs, summing to 16 min.", "r²SCAN relaxation (28 atoms, 48 k-points, spin-polarised, 8 steps): 90 s on 16 vCPUs (AMD EPYC).", "r²SCAN single point with band energies, 3 runs (28 atoms, spin-polarised): from 22 s (32 k-points, bands at 19 k-points) to 2.6 min (96 k-points, bands at 120 k-points) on 16 vCPUs, summing to 5.2 min.", "r²SCAN+SOC single point with band energies, 2 runs (28 atoms, 32 k-points): 2.3 min (bands at 19 k-points) and 15 min (with a search for the band edges over many further k-points) on 16 vCPUs (AMD EPYC).", "Together these used 11 vCPU-hours."]}}